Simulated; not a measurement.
{"formula": "Re2O3(PO4)2", "space_group": "Pnma", "property": "magnetic ground state among collinear orders", "method": {"name": "r²SCAN", "program": "dft", "known_error": "On insulators without a U in our tests, it told rightly whether a magnet has a net moment or is an antiferromagnet in 124 of 135, missed measured ordered moments by 0.4 μB on average, and gave an order to 9 of 22 that really have none. Its competing phases and elements may have used any of our builds. Put on one zero, their energies agreed within 0.13 meV per atom in nine of ten, but about one magnetic run in fifty ended in another state."}, "notes": ["The moments are spins alone, and a site's is that within a sphere whose radius is about 0.4 of its atom's shortest bond.", "A label such as Re1 counts that element's sites, in the structure's order.", "The values leave out spin–orbit coupling."], "caution": "Some of these results are doubtful; see the notes after them.", "structure": {"cell": {"a": 15.472, "b": 6.327, "c": 7.891}, "sites": [["Re", "4c", 0.0317, 0.25, 0.2428], ["Re", "4c", 0.2142, 0.25, 0.9529], ["P", "4c", 0.2389, 0.25, 0.3796], ["P", "4c", 0.4325, 0.25, 0.8626], ["O", "4c", 0.1117, 0.25, 0.0703], ["O", "4c", 0.1401, 0.25, 0.3926], ["O", "4c", 0.1683, 0.25, 0.7612], ["O", "4c", 0.2677, 0.25, 0.1946], ["O", "4c", 0.334, 0.25, 0.871], ["O", "4c", 0.4452, 0.25, 0.384], ["O", "4c", 0.468, 0.25, 0.0423], ["O", "8d", 0.0359, 0.5597, 0.2618], ["O", "8d", 0.2233, 0.5588, 0.9746]], "relaxed_in": "r²SCAN", "starting_structure": "a calculated one from the Materials Project"}, "values": {"magnetic_order": "ferrimagnetic", "kind_of_order_is_decided_in_this_method": false, "net_moment_μB_per_formula_unit": 0.0, "site_moments_μB": {"Re1": 0.08, "Re2": -0.08}, "list_of_orders": [{"order": "weak moments", "energy_meV_per_magnetic_atom": 0}, {"order": "no moments", "energy_meV_per_magnetic_atom": 0.4}]}, "ground_state": {"method": "r²SCAN", "program": "dft", "energy_above_hull_meV_per_atom": 0}, "notes_on_the_results": {"notes": ["By their coarse meshes of k-points, the list's energies can be several meV off.", "The magnetic order is undecided, since the lowest states are too close to rank with confidence. The values are for one of them. Spins are opposed in all of the Re1–Re2 pairs at 3.63 Å and in none of the Re1–Re1 pairs at 5.06 Å. The pairs that O bridges at over 140° are Re–O–Re at 3.63 Å (163°), all opposed.", "This is the lowest state found from two collinear starts. The list's distances and energies, per Re, are from rougher runs with fewer k-points, on the structure relaxed from parallel spins. With the two compared states relaxed and with the full k-points, the best other state whose large spins aren't parallel, which has no moments, lies 0.3 meV per Re higher.", "Where a spin is spread over several atoms, as here, the gap in r²SCAN was typically about half of HSE06's in our tests."]}}